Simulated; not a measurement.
{"formula": "FeIn3Ti2O10", "space_group": "P2_1", "property": "magnetic ground state among collinear orders", "method": {"name": "r²SCAN+U (U = 2.5 eV on Fe and 1.4 eV on Ti)", "program": "dft", "known_error": "On oxides and halides with a U in our tests, it told rightly whether a magnet has a net moment or is an antiferromagnet in 158 of 184, missed measured ordered moments by 0.3 μB on average, and gave an order to 10 of 11 that really have none. Its competing phases and elements may have used any of our builds. Put on one zero, their energies agreed within 0.13 meV per atom in nine of ten, but about one magnetic run in fifty ended in another state."}, "notes": ["The moments are spins alone, and a site's is that within a sphere whose radius is about 0.4 of its atom's shortest bond.", "A label such as O1 counts that element's sites, in the structure's order.", "In our tests on oxides, the gap in r²SCAN with a U missed measured ones by 0.5 eV on average, and was about as often too wide as too narrow."], "caution": "Some of these results are doubtful; see the notes after them.", "values": {"magnetic_order": "antiferromagnetic", "kind_of_order_is_decided_in_this_method": true, "net_moment_μB_per_formula_unit": 0.0, "site_moments_μB": {"Fe": [3.92, -3.92], "O1": [0.06, -0.06], "O2": [0.1, -0.1], "O4": [0.07, -0.07], "O6": [0.07, -0.07], "O8": [0.08, -0.08], "O10": [0.09, -0.09]}, "list_of_orders": [{"order": "the ground state's order (spins opposed in all of the Fe–Fe pairs at 5.55 Å, none at 5.93 Å and all at 6.41 Å)", "energy_meV_per_magnetic_atom": -9.0}, {"order": "spins opposed in all of the Fe–Fe pairs at 5.55 Å, none at 5.93 Å and none at 6.41 Å", "energy_meV_per_magnetic_atom": -7.8}, {"order": "spins opposed in all of the Fe–Fe pairs at 5.55 Å, all at 5.93 Å and all at 6.41 Å", "energy_meV_per_magnetic_atom": -5.6}, {"order": "spins opposed in half of the Fe–Fe pairs at 5.55 Å, all at 5.93 Å and all at 6.41 Å", "energy_meV_per_magnetic_atom": -5.5}, {"order": "parallel spins", "energy_meV_per_magnetic_atom": 0}]}, "structure": {"cell": {"a": 5.925, "b": 10.119, "c": 6.411, "beta": 107.94}, "sites": [["Fe", "2a", 0.1901, 0, 0.493], ["In", "2a", 0.2289, 0.823, 0.9968], ["In", "2a", 0.2489, 0.153, 0.0027], ["In", "2a", 0.2712, 0.4882, 0.005], ["Ti", "2a", 0.2572, 0.6575, 0.5006], ["Ti", "2a", 0.303, 0.3101, 0.5093], ["O", "2a", 0.0531, 0.1985, 0.5031], ["O", "2a", 0.1061, 0.9881, 0.1641], ["O", "2a", 0.1411, 0.6559, 0.1689], ["O", "2a", 0.1431, 0.4727, 0.5005], ["O", "2a", 0.168, 0.32, 0.1714], ["O", "2a", 0.3359, 0.9888, 0.8323], ["O", "2a", 0.3601, 0.6562, 0.8321], ["O", "2a", 0.374, 0.8381, 0.4965], ["O", "2a", 0.3886, 0.3202, 0.8311], ["O", "2a", 0.4372, 0.1208, 0.494]], "relaxed_in": "r²SCAN+U (U = 2.5 eV on Fe and 1.4 eV on Ti)", "starting_structure": "a calculated one from the Materials Project"}, "ground_state": {"method": "r²SCAN+U", "program": "dft", "energy_above_hull_meV_per_atom": 11}, "notes_on_the_results": {"notes": ["By their coarse meshes of k-points, the list's energies can be several meV off.", "Spins are opposed in all of the Fe–Fe pairs at 5.55 Å and in none at 5.93 Å.", "This is the lowest state found from 13 collinear starts. The list's distances and energies, per Fe, are from rougher runs with fewer k-points, on the structure relaxed from parallel spins. With the full k-points, and relaxed only where that promised a gain, this state lies 9.0 meV per Fe below parallel spins. Relaxing this order promised next to no gain, so its structure is the one to which the parallel start relaxed. The list leaves out further states, from −5.4 up."]}}